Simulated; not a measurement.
{"formula": "NaMn(SCN)3·3H2O", "space_group": "P-3", "property": "infrared spectrum", "method": {"name": "r²SCAN+rVV10, from the harmonic vibrations at Γ and the Born charges, with those charges from Berry phases, and with the electronic permittivity in HSE06", "program": "dft", "known_error": "In our tests of r²SCAN on 200 measured infrared and Raman lines of 41 crystals, half of the frequencies were within 1.6% and nine in ten within 7%, soft ones worst, but no intensity was compared with a measurement; none of those tests was on a magnet."}, "notes": ["In our tests HSE06's electronic permittivity was 5% below the measured one in MnO, and 7 to 25% below PBEsol+U's in four oxides.", "By symmetry, the optical modes are 19Ag + 19Eg, seen in Raman spectra alone; and 20Au + 20Eu, seen in infrared spectra alone.", "Only a few kinds of bond are examined in naming a mode's motion, so it may also stretch others.", "The lines are at their harmonic, transverse frequencies. Stability away from Γ wasn't calculated. Intensities are areas, averaged over directions and for a mole of the formula as it's written. A relative one has the largest as 100, and is null where symmetry forbids the line. Brackets give the direction of the field that is absorbed. Only the main shares of the kinetic energy are given.", "Harmonic stretches of bonds to H lie several per cent above the real ones.", "The remaining notes are on the crystal's structure and ground state.", "Without a U, the gap in r²SCAN+rVV10 of a compound with moments on an open d shell can be several times too narrow.", "r²SCAN+rVV10 can choose the wrong magnetic order, or give one to a crystal that really has none."], "structure": {"cell": {"a": 9.952, "c": 6.155}, "sites": [["Na", "1a", 0, 0, 0], ["Na", "1b", 0, 0, 0.5], ["Mn", "2d", "1/3", "2/3", 0.0311], ["C", "6g", 0.0248, 0.4166, 0.782], ["O", "6g", 0.0214, 0.8306, 0.7582], ["N", "6g", 0.147, 0.4835, 0.8665], ["H", "6g", 0.0718, 0.2706, 0.2579], ["H", "6g", 0.1064, 0.8099, 0.7719], ["S", "6g", 0.1432, 0.678, 0.3369]], "relaxed_in": "r²SCAN+rVV10", "starting_structure": "a measured one from the Crystallography Open Database"}, "values": {"infrared_active_lines": 40, "strongest_line_cm-1": 2103, "its_intensity_km_per_mol": 4371, "total_intensity_km_per_mol": 12863, "highest_polar_longitudinal_frequency_cm-1": 3707, "lines": [{"frequency_cm-1": 56, "symmetry": "Au (∥ c)", "relative_intensity": 0, "raman_active": false, "kinetic_energy": "O 45%, Na 24%"}, {"frequency_cm-1": 67, "symmetry": "Eu (⊥ c)", "relative_intensity": 0, "raman_active": false, "kinetic_energy": "Na 42%, O 42%"}, {"frequency_cm-1": 72, "symmetry": "Ag", "relative_intensity": null, "raman_active": true, "kinetic_energy": "S 44%, Mn 33%"}, {"frequency_cm-1": 77, "symmetry": "Eg", "relative_intensity": null, "raman_active": true, "kinetic_energy": "S 34%, N 24%, Mn 22%", "motion": "shifts SCN groups"}, {"frequency_cm-1": 78, "symmetry": "Eu (⊥ c)", "relative_intensity": 0, "raman_active": false, "kinetic_energy": "S 32%, O 25%, Na 23%"}, {"frequency_cm-1": 86, "symmetry": "Eu (⊥ c)", "relative_intensity": 0, "raman_active": false, "kinetic_energy": "S 32%, Mn 19%, N 15%"}, {"frequency_cm-1": 92, "symmetry": "Au (∥ c)", "relative_intensity": 0, "raman_active": false, "kinetic_energy": "S 56%, O 19%"}, {"frequency_cm-1": 93, "symmetry": "Ag", "relative_intensity": null, "raman_active": true, "kinetic_energy": "S 32%, N 23%, Mn 22%"}, {"frequency_cm-1": 102, "symmetry": "Eg", "relative_intensity": null, "raman_active": true, "kinetic_energy": "S 47%, Mn 20%, O 16%"}, {"frequency_cm-1": 114, "symmetry": "Au (∥ c)", "relative_intensity": 0, "raman_active": false, "kinetic_energy": "N 47%, S 26%, C 22%", "motion": "shifts SCN groups"}, {"frequency_cm-1": 117, "symmetry": "Eg", "relative_intensity": null, "raman_active": true, "kinetic_energy": "S 56%, N 20%", "motion": "shifts SCN groups"}, {"frequency_cm-1": 118, "symmetry": "Eu (⊥ c)", "relative_intensity": 0, "raman_active": false, "kinetic_energy": "S 31%, N 26%"}, {"frequency_cm-1": 138, "symmetry": "Ag", "relative_intensity": null, "raman_active": true, "kinetic_energy": "S 43%, N 33%, C 20%", "motion": "shifts SCN groups"}, {"frequency_cm-1": 143, "symmetry": "Eg", "relative_intensity": null, "raman_active": true, "kinetic_energy": "O 72%", "motion": "shifts H₂O groups"}, {"frequency_cm-1": 145, "symmetry": "Eu (⊥ c)", "relative_intensity": 1, "raman_active": false, "kinetic_energy": "N 43%, S 33%, C 16%"}, {"frequency_cm-1": 150, "symmetry": "Eg", "relative_intensity": null, "raman_active": true, "kinetic_energy": "N 48%, S 21%", "motion": "turns SCN groups"}, {"frequency_cm-1": 157, "symmetry": "Au (∥ c)", "relative_intensity": 2, "raman_active": false, "kinetic_energy": "O 29%, Mn 27%, N 23%"}, {"frequency_cm-1": 158, "symmetry": "Ag", "relative_intensity": null, "raman_active": true, "kinetic_energy": "S 44%, O 24%"}, {"frequency_cm-1": 165, "symmetry": "Eg", "relative_intensity": null, "raman_active": true, "kinetic_energy": "S 39%, N 38%", "motion": "turns SCN groups"}, {"frequency_cm-1": 168, "symmetry": "Ag", "relative_intensity": null, "raman_active": true, "kinetic_energy": "O 41%, S 22%, N 17%"}, {"frequency_cm-1": 172, "symmetry": "Ag", "relative_intensity": null, "raman_active": true, "kinetic_energy": "O 72%", "motion": "shifts H₂O groups"}, {"frequency_cm-1": 172, "symmetry": "Eu (⊥ c)", "relative_intensity": 0, "raman_active": false, "kinetic_energy": "S 44%, N 43%", "motion": "turns SCN groups"}, {"frequency_cm-1": 175, "symmetry": "Au (∥ c)", "relative_intensity": 0, "raman_active": false, "kinetic_energy": "O 42%, N 21%, Na 15%"}, {"frequency_cm-1": 176, "symmetry": "Ag", "relative_intensity": null, "raman_active": true, "kinetic_energy": "N 41%, S 23%, C 20%", "motion": "shifts SCN groups"}, {"frequency_cm-1": 182, "symmetry": "Au (∥ c)", "relative_intensity": 0, "raman_active": false, "kinetic_energy": "O 47%, S 19%"}, {"frequency_cm-1": 186, "symmetry": "Eu (⊥ c)", "relative_intensity": 4, "raman_active": false, "kinetic_energy": "O 63%, S 17%", "motion": "shifts H₂O groups"}, {"frequency_cm-1": 191, "symmetry": "Eg", "relative_intensity": null, "raman_active": true, "kinetic_energy": "O 58%", "motion": "shifts H₂O groups"}, {"frequency_cm-1": 193, "symmetry": "Au (∥ c)", "relative_intensity": 0, "raman_active": false, "kinetic_energy": "S 56%, N 18%", "motion": "turns SCN groups"}, {"frequency_cm-1": 213, "symmetry": "Eu (⊥ c)", "relative_intensity": 0, "raman_active": false, "kinetic_energy": "Na 52%, O 43%"}, {"frequency_cm-1": 219, "symmetry": "Eg", "relative_intensity": null, "raman_active": true, "kinetic_energy": "O 78%", "motion": "shifts H₂O groups"}, {"frequency_cm-1": 238, "symmetry": "Au (∥ c)", "relative_intensity": 2, "raman_active": false, "kinetic_energy": "Na 67%, O 28%"}, {"frequency_cm-1": 240, "symmetry": "Ag", "relative_intensity": null, "raman_active": true, "kinetic_energy": "S 35%, N 30%, Mn 19%"}, {"frequency_cm-1": 241, "symmetry": "Au (∥ c)", "relative_intensity": 0, "raman_active": false, "kinetic_energy": "S 37%, N 27%, Mn 17%"}, {"frequency_cm-1": 243, "symmetry": "Eu (⊥ c)", "relative_intensity": 8, "raman_active": false, "kinetic_energy": "Mn 41%, N 23%, S 22%"}, {"frequency_cm-1": 247, "symmetry": "Ag", "relative_intensity": null, "raman_active": true, "kinetic_energy": "O 86%", "motion": "shifts H₂O groups"}, {"frequency_cm-1": 251, "symmetry": "Eg", "relative_intensity": null, "raman_active": true, "kinetic_energy": "Mn 43%, S 22%, N 21%"}, {"frequency_cm-1": 289, "symmetry": "Eu (⊥ c)", "relative_intensity": 0, "raman_active": false, "kinetic_energy": "O 47%, Na 42%"}, {"frequency_cm-1": 318, "symmetry": "Au (∥ c)", "relative_intensity": 0, "raman_active": false, "kinetic_energy": "Na 66%, O 29%"}, {"frequency_cm-1": 401, "symmetry": "Au (∥ c)", "relative_intensity": 15, "raman_active": false, "kinetic_energy": "H 86%", "motion": "turns H₂O groups"}, {"frequency_cm-1": 402, "symmetry": "Ag", "relative_intensity": null, "raman_active": true, "kinetic_energy": "H 90%", "motion": "turns H₂O groups"}, {"frequency_cm-1": 421, "symmetry": "Eg", "relative_intensity": null, "raman_active": true, "kinetic_energy": "H 87%", "motion": "turns H₂O groups"}, {"frequency_cm-1": 426, "symmetry": "Eu (⊥ c)", "relative_intensity": 3, "raman_active": false, "kinetic_energy": "H 89%", "motion": "turns H₂O groups"}, {"frequency_cm-1": 449, "symmetry": "Ag", "relative_intensity": null, "raman_active": true, "kinetic_energy": "H 93%", "motion": "turns H₂O groups"}, {"frequency_cm-1": 461, "symmetry": "Au (∥ c)", "relative_intensity": 6, "raman_active": false, "kinetic_energy": "H 71%, C 17%", "motion": "turns H₂O groups"}, {"frequency_cm-1": 464, "symmetry": "Eu (⊥ c)", "relative_intensity": 2, "raman_active": false, "kinetic_energy": "C 61%, N 18%, H 15%", "motion": "bends SCN groups"}, {"frequency_cm-1": 464, "symmetry": "Eg", "relative_intensity": null, "raman_active": true, "kinetic_energy": "C 59%, N 18%, H 17%", "motion": "bends SCN groups"}, {"frequency_cm-1": 468, "symmetry": "Ag", "relative_intensity": null, "raman_active": true, "kinetic_energy": "C 69%, N 21%", "motion": "bends SCN groups"}, {"frequency_cm-1": 474, "symmetry": "Eu (⊥ c)", "relative_intensity": 5, "raman_active": false, "kinetic_energy": "C 60%, N 18%", "motion": "bends SCN groups"}, {"frequency_cm-1": 475, "symmetry": "Au (∥ c)", "relative_intensity": 5, "raman_active": false, "kinetic_energy": "C 57%, N 18%, H 18%", "motion": "bends SCN groups"}, {"frequency_cm-1": 483, "symmetry": "Eg", "relative_intensity": null, "raman_active": true, "kinetic_energy": "C 53%, H 23%, N 16%", "motion": "bends SCN groups"}, {"frequency_cm-1": 491, "symmetry": "Au (∥ c)", "relative_intensity": 0, "raman_active": false, "kinetic_energy": "C 64%, N 20%", "motion": "bends SCN groups"}, {"frequency_cm-1": 496, "symmetry": "Ag", "relative_intensity": null, "raman_active": true, "kinetic_energy": "C 69%, N 17%", "motion": "bends SCN groups"}, {"frequency_cm-1": 508, "symmetry": "Eg", "relative_intensity": null, "raman_active": true, "kinetic_energy": "H 61%, C 24%", "motion": "turns H₂O groups"}, {"frequency_cm-1": 519, "symmetry": "Eu (⊥ c)", "relative_intensity": 13, "raman_active": false, "kinetic_energy": "H 69%, C 16%", "motion": "turns H₂O groups"}, {"frequency_cm-1": 551, "symmetry": "Au (∥ c)", "relative_intensity": 1, "raman_active": false, "kinetic_energy": "H 93%", "motion": "turns H₂O groups"}, {"frequency_cm-1": 562, "symmetry": "Ag", "relative_intensity": null, "raman_active": true, "kinetic_energy": "H 85%", "motion": "turns H₂O groups"}, {"frequency_cm-1": 568, "symmetry": "Eg", "relative_intensity": null, "raman_active": true, "kinetic_energy": "H 91%", "motion": "turns H₂O groups"}, {"frequency_cm-1": 572, "symmetry": "Eu (⊥ c)", "relative_intensity": 0, "raman_active": false, "kinetic_energy": "H 87%", "motion": "turns H₂O groups"}, {"frequency_cm-1": 821, "symmetry": "Au (∥ c)", "relative_intensity": 0, "raman_active": false, "kinetic_energy": "N 40%, S 39%, C 21%", "motion": "stretches C–S"}, {"frequency_cm-1": 822, "symmetry": "Eu (⊥ c)", "relative_intensity": 0, "raman_active": false, "kinetic_energy": "N 40%, S 38%, C 21%", "motion": "stretches C–S"}, {"frequency_cm-1": 823, "symmetry": "Eg", "relative_intensity": null, "raman_active": true, "kinetic_energy": "N 40%, S 38%, C 21%", "motion": "stretches C–S"}, {"frequency_cm-1": 826, "symmetry": "Ag", "relative_intensity": null, "raman_active": true, "kinetic_energy": "N 40%, S 38%, C 21%", "motion": "stretches C–S"}, {"frequency_cm-1": 1621, "symmetry": "Eu (⊥ c)", "relative_intensity": 8, "raman_active": false, "kinetic_energy": "H 93%", "motion": "bends H₂O groups"}, {"frequency_cm-1": 1625, "symmetry": "Ag", "relative_intensity": null, "raman_active": true, "kinetic_energy": "H 94%", "motion": "bends H₂O groups"}, {"frequency_cm-1": 1631, "symmetry": "Eg", "relative_intensity": null, "raman_active": true, "kinetic_energy": "H 93%", "motion": "bends H₂O groups"}, {"frequency_cm-1": 1633, "symmetry": "Au (∥ c)", "relative_intensity": 0, "raman_active": false, "kinetic_energy": "H 93%", "motion": "bends H₂O groups"}, {"frequency_cm-1": 2101, "symmetry": "Eg", "relative_intensity": null, "raman_active": true, "kinetic_energy": "C 60%, N 39%", "motion": "stretches C–N"}, {"frequency_cm-1": 2102, "symmetry": "Ag", "relative_intensity": null, "raman_active": true, "kinetic_energy": "C 60%, N 39%", "motion": "stretches C–N"}, {"frequency_cm-1": 2103, "symmetry": "Eu (⊥ c)", "relative_intensity": 100, "raman_active": false, "kinetic_energy": "C 60%, N 39%", "motion": "stretches C–N"}, {"frequency_cm-1": 2139, "symmetry": "Au (∥ c)", "relative_intensity": 6, "raman_active": false, "kinetic_energy": "C 60%, N 39%", "motion": "stretches C–N"}, {"frequency_cm-1": 3546, "symmetry": "Eg", "relative_intensity": null, "raman_active": true, "kinetic_energy": "H 95%", "motion": "stretches O–H"}, {"frequency_cm-1": 3547, "symmetry": "Au (∥ c)", "relative_intensity": 0, "raman_active": false, "kinetic_energy": "H 95%", "motion": "stretches O–H"}, {"frequency_cm-1": 3547, "symmetry": "Eu (⊥ c)", "relative_intensity": 51, "raman_active": false, "kinetic_energy": "H 95%", "motion": "stretches O–H"}, {"frequency_cm-1": 3561, "symmetry": "Ag", "relative_intensity": null, "raman_active": true, "kinetic_energy": "H 95%", "motion": "stretches O–H"}, {"frequency_cm-1": 3695, "symmetry": "Au (∥ c)", "relative_intensity": 0, "raman_active": false, "kinetic_energy": "H 94%", "motion": "stretches O–H"}, {"frequency_cm-1": 3697, "symmetry": "Eu (⊥ c)", "relative_intensity": 55, "raman_active": false, "kinetic_energy": "H 94%", "motion": "stretches O–H"}, {"frequency_cm-1": 3698, "symmetry": "Eg", "relative_intensity": null, "raman_active": true, "kinetic_energy": "H 94%", "motion": "stretches O–H"}, {"frequency_cm-1": 3699, "symmetry": "Ag", "relative_intensity": null, "raman_active": true, "kinetic_energy": "H 94%", "motion": "stretches O–H"}]}, "ground_state": {"method": "r²SCAN+rVV10", "program": "dft", "energy_above_hull_meV_per_atom": 151, "magnetic_order": "antiferromagnetic"}, "notes_on_the_results": {"notes": ["The Born charges, as means over directions and each element's atoms, are 1.06 for Na, 2.70 for Mn, 0.99 for C, −0.99 for O, −1.42 for N, 0.52 for H and −0.88 for S. A line's dipole needn't follow from the mean Born charges, since their principal values run from 2.05 to 3.02 for Mn, from −0.20 to 3.22 for C, from −1.41 to −0.63 for O, from −3.04 to −0.52 for N, from 0.21 to 1.06 for H and from −1.78 to −0.33 for S.", "The remaining notes are on the crystal's structure and ground state.", "Its volume ends 6% smaller than in the measured structure from which it began. The calculation leaves out thermal and zero-point expansion."]}, "run_times": {"this_property": ["r²SCAN+rVV10 finite-difference Γ-point phonons with their ground state (40 atoms, 36 k-points, spin-polarised): 20 min on 16 vCPUs (AMD EPYC).", "r²SCAN+rVV10 single point with Berry-phase polarisation, 41 runs (40 atoms, 45 k-points, spin-polarised): 17 to 77 s each on 16 vCPUs, summing to 19 min.", "HSE06 single point (40 atoms, 9 k-points, spin-polarised): 44 s on 16 vCPUs (AMD EPYC).", "HSE06 DFPT permittivity and Born charges with their ground state (40 atoms, 9 k-points, further k-points of its own for the field's response, spin-polarised): 11 min on 32 vCPUs (AMD EPYC).", "Together these used 16 vCPU-hours."]}}